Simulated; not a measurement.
{"formula": "K2CrO4", "space_group": "Pnma", "property": "relaxed structure and ground state", "method": {"name": "PBE", "program": "dft", "in_general": "The crystal is relaxed with density functional theory in a plane-wave PAW code, using PBE, a GGA functional, with spin. DFT starts from a learned potential's guess (PET-MAD or PET-OMat) where that lies near the starting structure, and from the starting structure too where the guess goes far. A few collinear magnetic orders are tried wherever a moment survives, and the relaxation keeps the starting symmetry unless such an order lowers it. All this is at 0 K, for perfectly ordered crystals, without zero-point energy, spin–orbit coupling, a Hubbard U or long-range dispersion forces."}, "structure": {"cell": {"a": 7.767, "b": 6.064, "c": 10.562}, "sites": [["K", "4c", -0.0018, 0.25, 0.2004], ["K", "4c", 0.3316, 0.25, 0.9256], ["Cr", "4c", 0.2763, 0.25, 0.5842], ["O", "4c", 0.1834, 0.25, 0.4422], ["O", "4c", 0.4872, 0.25, 0.5687], ["O", "8d", 0.2147, 0.0267, 0.6625]], "relaxed_in": "PBE", "starting_structure": "a measured one from the Crystallography Open Database", "before_relaxation": {"space_group": "Pnma", "cell": {"a": 7.663, "b": 5.922, "c": 10.388}, "sites": [["K", "4c", 0.0111, 0.25, 0.1998], ["K", "4c", 0.3346, 0.25, 0.9145], ["Cr", "4c", 0.271, 0.25, 0.5794], ["O", "4c", 0.1976, 0.25, 0.43], ["O", "4c", 0.4845, 0.25, 0.58], ["O", "8d", 0.1978, 0.0233, 0.6529]]}}, "values": {"volume_Å3_per_atom": 17.77, "density_g_per_cm3": 2.59, "formation_energy_eV_per_atom": -2.042, "band_gap_eV": 2.97, "least_direct_gap_eV": 2.97, "magnetic_order": "none"}, "measured": ["Measured at an unlisted temperature: a = 7.663 Å, b = 5.922 Å and c = 10.388 Å (McGinnety, Acta Crystallographica B, 1972; COD 9007570). The relaxed volume is 5.5% larger. In the measured cell, the relaxed fractional coordinates put every atom within 0.17 Å of its measured place."], "notes_on_the_results": {"notes": ["Relaxed K₂CrO₄: space group Pnma, 28 atoms in the primitive cell, 17.77 Å³ per atom, 2.59 g/cm³", "Neighbours: K1 has 9 O (7 at 2.77 to 2.93 and 2 at 3.34 Å). K2 has 10 O (1 at 2.68 and 9 at 3.03 to 3.40 Å) [1 more O at 3.96 Å]. Cr has 4 O (1 at 1.65 and 3 at 1.66 Å) [CrO₄ tetrahedron]. O1 has 1 Cr at 1.66 Å and 5 K at 2.87 to 3.07 Å. O2 has 1 Cr at 1.65 Å and 4 K (1 at 2.68, 1 at 2.84 and 2 at 3.34 Å). O3 has 1 Cr at 1.66 Å and 5 K at 2.77 to 3.40 Å. The shortest K–Cr distance is 3.46 Å and K–K 3.89 Å.", "Formation energy: −2.042 eV per atom, from bcc K (space group Im-3m), antiferromagnetic bcc Cr (space group Im-3m) and O₂ molecules.", "Magnetism: no moments survive from a start with parallel spins.", "Band gap (PBE): 2.97 eV, direct, at Γ."]}, "run_times": {"this_calculation": ["The learned potential PET-OMat, first guess at the structure, which DFT may not use (28 atoms): 11 s on 4 vCPUs (AMD EPYC).", "PBE single point, 2 runs (28 atoms): 10 s (72 k-points) and 26 s (24 k-points, spin-polarised) on 4 vCPUs (AMD EPYC).", "PBE relaxation (28 atoms, 24 k-points, 12 steps): 83 s on 4 vCPUs (AMD EPYC).", "PBE single point with band energies (28 atoms, 24 k-points, bands at 57 k-points): 8 s on 16 vCPUs (AMD EPYC).", "PBE single point with band energies (28 atoms, 24 k-points, bands at 14 k-points): 14 s on 4 vCPUs (AMD EPYC).", "Together these used 12 vCPU-minutes."]}}